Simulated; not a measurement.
{"formula": "Mg2Au6Sn", "space_group": "C2/m", "property": "Bader charges", "method": {"name": "r²SCAN, with Bader's analysis of the density", "program": "our DFT code", "known_error": "In our tests on over 100 crystals, our DFT code's and VASP's mean charges of an element differed by 0.01 e in the median, and by about 0.3 e at most, in perchlorates, where our DFT code's match a calculation with all the electrons."}, "notes": ["Sites are numbered by element in the order of the structure's list, and are given only where an element's atoms differ by 0.05 e or more.", "A Bader charge is not an oxidation state: in a salt it's usually smaller, and in an alloy it also counts how the atoms share the space.", "Our own script averages the atoms' charges, and gives any maximum of the density on a bond between two like atoms of a non-metal or metalloid to those atoms.", "Electrons between the atoms, as in an electride, count as an atom's unless the density has a maximum there.", "The values leave out spin–orbit coupling."], "values": {"mean_charges_e": {"Mg": 1.64, "Au": -0.68, "Sn": 0.79}, "charges_of_unlike_sites_e": {"Au1": -0.6, "Au2": -0.72}, "mean_basin_volumes_Å3": {"Mg": 5.7, "Au": 22.6, "Sn": 17.6}}, "structure": {"cell": {"a": 4.934, "b": 14.749, "c": 5.139, "beta": 118.47}, "sites": [["Mg", "4g", 0, 0.334, 0], ["Au", "4i", 0.3385, 0, 0.1663], ["Au", "8j", 0.1641, 0.1722, 0.3203], ["Sn", "2c", 0, 0, 0.5]], "relaxed_in": "r²SCAN", "starting_structure": "a calculated one from the Alexandria database"}, "ground_state": {"method": "r²SCAN", "program": "our DFT code", "energy_above_hull_meV_per_atom": 57, "magnetic_order": "none"}, "run_times": {"this_property": ["Our DFT code, r²SCAN single point with Bader charges (9 atoms, 600 k-points): 14 s on 16 vCPUs (AMD EPYC)."]}}